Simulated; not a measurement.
{"material": "amorphous Hf₀.₉Si₀.₁O₁.₄₅N₀.₃₆ on monolayer WS₂", "family": "amorphous insulators on monolayer channels", "design": {"channel": "WS2", "host": "Hf", "guest": "Si", "share": 0.1, "nitrogen": 0.2}, "what": "one cell of amorphous Hf₀.₉Si₀.₁O₁.₄₅N₀.₃₆", "formula": "Hf34N14O55Si4", "method": "Quenched from the melt with the learned potential PET-MAD, which also gave the vibrations, and relaxed with its cell in r²SCAN (our DFT code). The gap with vibrations is from one snapshot, so its difference from the gap at rest is noisy. A gap is at Γ. It passes over one filled level for every 20 anions, and up to as many empty ones that are spread over fewer than ten atoms. The optical permittivity is from r²SCAN in VASP.", "check_against_measurements": {"summary": "This method failed its check, against 20 barriers for holes by photoemission on MoS₂ and WS₂ of one or more layers. A change of insulator was 1.31 eV off (root mean square), where 0.5 was allowed and predicting no change gives 1.28. The values were 1.0 eV off, and the worst, one each of TiO₂ and ZnO, 2.5 eV. Three changes of channel on silica were 0.95 eV off, against 0.57. Six conduction edges by internal photoemission were from 0.4 eV too low to 1.4 eV too high. These figures are from before hydrogen was tethered to the anions in the melt. The channel's gap, which the barrier for electrons subtracts, is unchecked, as are the density, the permittivity and the bonds.", "properties": {}}, "caveats": ["By our own rule, a cell is partly crystallised if its cations' strongest Bragg peak is over half a perfect crystal's. Glassy ones have 0.15 to 0.4 of it, and some lie between.", "The hybrid's gaps of these glasses can miss those of real films by about 2 eV either way. Silica's is 9.9 eV against a measured 8.9 (Afanas'ev and Stesmans, 2000)."], "quench_ps": 13.8, "partly_crystallised": false, "density_g_cm3": 8.605, "optical_permittivity_zz": 4.445, "gap_ev": {"r2scan": 3.365, "hse06": 4.232, "dielectric_dependent_pbe0": 4.779, "dielectric_dependent_pbe0_with_vibrations": 4.856}, "cations": {"Hf": {"anions_around": 6.147, "median_bond_angstrom": 2.117}, "Si": {"anions_around": 4.0, "median_bond_angstrom": 1.649}}, "largest_force_left_ev_angstrom": 0.049, "structure_from_learned_potential": {"lattice_angstrom": [[11.175, 0.0, 0.0], [0.0, 11.175, 0.0], [0.0, 0.0, 11.175]], "sites_fractional": [["O", 0.8869, 0.2386, 0.0942], ["O", 0.7692, 0.2857, 0.4117], ["O", 0.3341, 0.7275, 0.9996], ["O", 0.0343, 0.1319, 0.6211], ["N", 0.562, 0.0957, 0.8041], ["O", 0.766, 0.2956, 0.6455], ["Si", 0.2497, 0.1363, 0.9201], ["Si", 0.2634, 0.8878, 0.541], ["Hf", 0.3168, 0.8817, 0.0913], ["O", 0.4181, 0.0241, 0.1115], ["Hf", 0.4516, 0.0433, 0.431], ["O", 0.8455, 0.8228, 0.9166], ["N", 0.256, 0.0117, 0.4446], ["Hf", 0.0746, 0.1969, 0.1719], ["Hf", 0.2124, 0.1343, 0.5853], ["O", 0.1431, 0.9114, 0.1291], ["Hf", 0.5195, 0.959, 0.6849], ["O", 0.3982, 0.1115, 0.6209], ["O", 0.8505, 0.8248, 0.1513], ["O", 0.0571, 0.6925, 0.0487], ["Hf", 0.4367, 0.6872, 0.8479], ["Hf", 0.3352, 0.6613, 0.3524], ["Hf", 0.7658, 0.928, 0.5322], ["O", 0.0012, 0.4237, 0.7634], ["N", 0.4846, 0.2038, 0.3428], ["N", 0.6804, 0.3982, 0.2004], ["Hf", 0.8794, 0.1987, 0.542], ["O", 0.3026, 0.8203, 0.2577], ["O", 0.8921, 0.5529, 0.1756], ["N", 0.8508, 0.0573, 0.4404], ["Hf", 0.6386, 0.4944, 0.8398], ["O", 0.755, 0.351, 0.9041], ["O", 0.1343, 0.2066, 0.9851], ["O", 0.7512, 0.5836, 0.4018], ["Hf", 0.5619, 0.0516, 0.9939], ["N", 0.4577, 0.603, 0.6863], ["Hf", 0.9864, 0.8497, 0.0246], ["N", 0.5994, 0.8786, 0.0468], ["O", 0.7393, 0.559, 0.9792], ["Hf", 0.2979, 0.5215, 0.6525], ["N", 0.9655, 0.3762, 0.5197], ["O", 0.2534, 0.6838, 0.7655], ["O", 0.9474, 0.0305, 0.0812], ["Hf", 0.6604, 0.2274, 0.273], ["Hf", 0.7221, 0.2046, 0.7968], ["Hf", 0.8582, 0.6945, 0.2891], ["Hf", 0.4281, 0.2346, 0.7694], ["O", 0.4981, 0.9204, 0.3213], ["O", 0.4075, 0.8777, 0.5613], ["O", 0.415, 0.8676, 0.8074], ["Hf", 0.6076, 0.5428, 0.2859], ["O", 0.6837, 0.6878, 0.195], ["Hf", 0.2245, 0.8535, 0.8086], ["Hf", 0.0307, 0.7193, 0.5051], ["O", 0.6392, 0.8245, 0.6409], ["O", 0.0554, 0.8969, 0.86], ["O", 0.12, 0.5456, 0.5907], ["O", 0.9305, 0.8572, 0.6085], ["N", 0.3805, 0.2048, 0.953], ["O", 0.7174, 0.0453, 0.2317], ["O", 0.5722, 0.3321, 0.7879], ["O", 0.7381, 0.1006, 0.9623], ["Hf", 0.5863, 0.6609, 0.5822], ["Hf", 0.116, 0.3724, 0.8903], ["O", 0.6026, 0.0267, 0.532], ["O", 0.0192, 0.5908, 0.3732], ["O", 0.9036, 0.5884, 0.598], ["O", 0.5794, 0.1912, 0.1086], ["Si", 0.8761, 0.1265, 0.9982], ["O", 0.8102, 0.0632, 0.6799], ["Hf", 0.8118, 0.4188, 0.07], ["Hf", 0.4008, 0.2145, 0.148], ["O", 0.2536, 0.4181, 0.7862], ["O", 0.574, 0.4366, 0.4419], ["Si", 0.9935, 0.4789, 0.632], ["O", 0.506, 0.6675, 0.4241], ["N", 0.9952, 0.8244, 0.3507], ["O", 0.4567, 0.6178, 0.2119], ["O", 0.6162, 0.6929, 0.8513], ["Hf", 0.637, 0.8748, 0.2324], ["O", 0.2556, 0.9911, 0.9366], ["N", 0.2074, 0.7663, 0.4707], ["Hf", 0.3601, 0.5305, 0.0865], ["O", 0.4757, 0.5263, 0.9404], ["Hf", 0.411, 0.3546, 0.4471], ["O", 0.394, 0.388, 0.184], ["O", 0.2168, 0.2753, 0.4728], ["O", 0.9294, 0.1372, 0.8623], ["O", 0.0435, 0.0687, 0.2926], ["O", 0.3979, 0.3538, 0.6213], ["Hf", 0.7681, 0.4418, 0.5156], ["Hf", 0.715, 0.7439, 0.9982], ["Hf", 0.1524, 0.9122, 0.3153], ["Hf", 0.1182, 0.4294, 0.4129], ["O", 0.9906, 0.4278, 0.0096], ["Hf", 0.8817, 0.9761, 0.2866], ["N", 0.1811, 0.9403, 0.6599], ["O", 0.24, 0.1632, 0.1999], ["O", 0.0776, 0.3621, 0.249], ["O", 0.2046, 0.4733, 0.0136], ["O", 0.2283, 0.5826, 0.2194], ["O", 0.2296, 0.1739, 0.7767], ["Hf", 0.0716, 0.5402, 0.132], ["O", 0.6875, 0.527, 0.6599], ["Hf", 0.9773, 0.9923, 0.7243], ["N", 0.299, 0.5014, 0.4468], ["N", 0.7578, 0.8387, 0.3747]]}, "structure_after_r2scan": {"lattice_angstrom": [[11.543, 0.225, 0.05], [0.225, 10.952, -0.085], [0.05, -0.085, 11.083]], "sites_fractional": [["O", 0.8973, 0.2413, 0.0877], ["O", 0.7819, 0.302, 0.4076], ["O", 0.3292, 0.7357, 0.999], ["O", 0.0321, 0.1236, 0.6177], ["N", 0.562, 0.0982, 0.8073], ["O", 0.7702, 0.303, 0.6434], ["Si", 0.2453, 0.1388, 0.9212], ["Si", 0.2608, 0.8866, 0.5424], ["Hf", 0.3046, 0.8903, 0.0924], ["O", 0.4225, 0.0155, 0.0959], ["Hf", 0.4446, 0.0305, 0.4324], ["O", 0.8493, 0.8316, 0.9107], ["N", 0.2529, 0.0134, 0.4494], ["Hf", 0.0743, 0.1955, 0.1742], ["Hf", 0.2055, 0.1365, 0.5915], ["O", 0.1312, 0.913, 0.1303], ["Hf", 0.5088, 0.9637, 0.6922], ["O", 0.3851, 0.1112, 0.6395], ["O", 0.8525, 0.8146, 0.1491], ["O", 0.0529, 0.6884, 0.0506], ["Hf", 0.4414, 0.6865, 0.8532], ["Hf", 0.3345, 0.6629, 0.3479], ["Hf", 0.7584, 0.9314, 0.5393], ["O", 0.023, 0.4281, 0.7683], ["N", 0.4626, 0.1863, 0.3385], ["N", 0.6875, 0.4035, 0.1833], ["Hf", 0.8823, 0.1978, 0.5425], ["O", 0.2959, 0.8283, 0.2589], ["O", 0.8983, 0.5476, 0.1751], ["N", 0.8355, 0.0598, 0.4449], ["Hf", 0.6429, 0.4976, 0.8367], ["O", 0.7573, 0.3518, 0.894], ["O", 0.1342, 0.2088, 0.9948], ["O", 0.744, 0.5812, 0.4032], ["Hf", 0.5708, 0.0587, 0.9954], ["N", 0.4654, 0.5996, 0.6887], ["Hf", 0.9855, 0.849, 0.0231], ["N", 0.6182, 0.8888, 0.046], ["O", 0.7535, 0.5626, 0.967], ["Hf", 0.3095, 0.5224, 0.6476], ["N", 0.9766, 0.3765, 0.5271], ["O", 0.2642, 0.6747, 0.7655], ["O", 0.9291, 0.0236, 0.0951], ["Hf", 0.6485, 0.2542, 0.2815], ["Hf", 0.7113, 0.2066, 0.7893], ["Hf", 0.8584, 0.6927, 0.2913], ["Hf", 0.42, 0.2527, 0.7703], ["O", 0.496, 0.9066, 0.3182], ["O", 0.4018, 0.8705, 0.5618], ["O", 0.412, 0.8685, 0.8104], ["Hf", 0.6096, 0.5483, 0.278], ["O", 0.6853, 0.6911, 0.1923], ["Hf", 0.2262, 0.8464, 0.8121], ["Hf", 0.0319, 0.7265, 0.5055], ["O", 0.6339, 0.8282, 0.6444], ["O", 0.0598, 0.8735, 0.8569], ["O", 0.126, 0.5484, 0.5936], ["O", 0.9276, 0.8565, 0.6079], ["N", 0.3686, 0.2102, 0.9518], ["O", 0.7115, 0.0527, 0.2386], ["O", 0.5684, 0.337, 0.7853], ["O", 0.7422, 0.1153, 0.9582], ["Hf", 0.584, 0.6646, 0.5822], ["Hf", 0.1354, 0.3692, 0.8885], ["O", 0.5902, 0.0277, 0.5353], ["O", 0.0133, 0.5904, 0.3756], ["O", 0.9113, 0.5912, 0.6065], ["O", 0.5662, 0.1982, 0.1174], ["Si", 0.8765, 0.1225, 0.9998], ["O", 0.8138, 0.0691, 0.685], ["Hf", 0.8235, 0.4217, 0.0605], ["Hf", 0.3913, 0.1984, 0.1572], ["O", 0.281, 0.4064, 0.7809], ["O", 0.5618, 0.4007, 0.3852], ["Si", 0.0069, 0.4827, 0.6377], ["O", 0.5029, 0.6492, 0.4254], ["N", 0.9924, 0.8288, 0.3511], ["O", 0.4552, 0.6137, 0.2073], ["O", 0.6141, 0.6946, 0.8567], ["Hf", 0.6405, 0.8817, 0.2333], ["O", 0.2448, 0.9922, 0.937], ["N", 0.2022, 0.768, 0.4683], ["Hf", 0.3602, 0.5216, 0.0877], ["O", 0.4806, 0.5255, 0.9469], ["Hf", 0.402, 0.3492, 0.4279], ["O", 0.3744, 0.3778, 0.1922], ["O", 0.2161, 0.2787, 0.479], ["O", 0.948, 0.1068, 0.874], ["O", 0.0306, 0.0773, 0.302], ["O", 0.4126, 0.3562, 0.6037], ["Hf", 0.7974, 0.4526, 0.5218], ["Hf", 0.7271, 0.7499, 0.9939], ["Hf", 0.1437, 0.9194, 0.3176], ["Hf", 0.1228, 0.4327, 0.4169], ["O", 0.0041, 0.4232, 0.007], ["Hf", 0.8754, 0.9805, 0.2885], ["N", 0.1807, 0.9375, 0.6654], ["O", 0.2336, 0.1327, 0.1972], ["O", 0.089, 0.3616, 0.2502], ["O", 0.2106, 0.4795, 0.0069], ["O", 0.2298, 0.5871, 0.2167], ["O", 0.2077, 0.1859, 0.784], ["Hf", 0.076, 0.5356, 0.1314], ["O", 0.6911, 0.5338, 0.6553], ["Hf", 0.9804, 0.9859, 0.7294], ["N", 0.2937, 0.5062, 0.4436], ["N", 0.7575, 0.8394, 0.3784]]}, "run_times": ["r²SCAN and HSE06 on the channel in our DFT code, 2 runs (3 to 12 atoms): 22 to 28 s each on 16 vCPUs (AMD EPYC, Intel Xeon).", "melt, quench and vibrations of the glass with PET-MAD, 6 runs (107 atoms): 871 to 2,624 s each on 4 vCPUs (AMD EPYC, Intel Xeon).", "r²SCAN relaxation of the glass in our DFT code, 6 runs (107 atoms): 244 to 1,054 s each on 16 vCPUs (AMD EPYC, Intel Xeon).", "levels of the glass in our DFT code, once with HSE06 and twice with dielectric-dependent PBE0, 6 runs (107 atoms): 476 to 722 s each on 16 vCPUs (AMD EPYC, Intel Xeon).", "melt and quench of the film with PET-MAD, 16 runs (124 atoms): 1,512 to 2,599 s each on 4 vCPUs (AMD EPYC).", "relaxation of the sheet on the film with PET-MAD and D3, 16 runs (160 atoms): 335 to 912 s each on 4 vCPUs (AMD EPYC).", "r²SCAN+rVV10 relaxation of the stack in our DFT code, 16 runs (160 atoms): 87 to 217 s each on 16 vCPUs (AMD EPYC, Intel Xeon)."]}